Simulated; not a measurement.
{"formula": "ThRuSi3", "space_group": "I4mm", "property": "relaxed structure and formation energy", "method": {"name": "r²SCAN", "program": "our DFT code", "known_error": "On alloys and other crystals with few anions or none in our tests, it missed measured formation enthalpies by 0.05 eV per atom and volumes by 1.5% on average. Its competing phases and elements may have used one too. Put on one zero, their energies agreed within 0.13 meV per atom in nine of ten, but about one magnetic run in fifty ended in another state."}, "notes": ["A learned potential took the relaxation's first steps, and DFT finished it. No distortion of lower symmetry was looked for, except any that an order of spins or orbitals brings, so the crystal may be unstable against one.", "The values with spin–orbit coupling rest on a further run, with no atom moved. All the others leave it out. In our tests on ThN and ThTe, the coupling raised the formation energy by 0.01 eV per atom in our DFT code, but by 0.06 and 0.03 in VASP.", "The hull is built from a list of measured and predicted phases of these elements, in the same method. Most of those were relaxed by a learned potential and then loosely by DFT, which in a few left the potential's cell as it was.", "In our tests the cohesive energies of 22 transition metals missed by 0.4 eV per atom on average, and a compound carries its elements' errors in proportion.", "In our tests the cohesive energies of Th to Cm missed by up to 1 eV per atom.", "The states at the Fermi level are averaged over about 0.1 eV.", "A label such as Si1 counts that element's sites, in the structure's order.", "The formation energy is relative to fcc Th, hcp Ru and diamond Si.", "Our list of phases has no other structure of this formula, so none was compared.", "Thorium has no stable isotope, so this crystal is radioactive."], "structure": {"cell": {"a": 4.228, "c": 9.903}, "sites": [["Th", "2a", 0, 0, 0], ["Ru", "2a", 0, 0, 0.3394], ["Si", "2a", 0, 0, 0.5766], ["Si", "4b", 0, 0.5, 0.232]], "relaxed_in": "r²SCAN", "before_relaxation": {"source": "a calculated one from the Materials Project", "space_group": "I4mm", "cell": {"a": 4.229, "c": 9.906}, "sites": [["Th", "2a", 0, 0, 0], ["Ru", "2a", 0, 0, 0.3397], ["Si", "2a", 0, 0, 0.5769], ["Si", "4b", 0, 0.5, 0.2321]]}}, "values": {"formation_energy_eV_per_atom": -0.75, "energy_above_hull_meV_per_atom": 0, "cohesive_energy_eV_per_atom": 6.0, "band_gap_eV": 0.0, "states_at_fermi_level_per_eV_per_atom": 0.32, "unenhanced_sommerfeld_coefficient_mJ_per_K2_per_mol_of_atoms": 0.76, "density_g_per_cm3": 7.83, "volume_Å3_per_atom": 17.7, "magnetic_order": "none", "formation_energy_with_spin_orbit_eV_per_atom": -0.749, "band_gap_with_spin_orbit_eV": 0.0, "states_at_fermi_level_with_spin_orbit_per_eV_per_atom": 0.32, "dimensions_of_bonding": 3, "is_polar": true, "nearest_neighbours_Å": {"Ru–Si": 2.35, "Th–Si": 3.08}, "neighbours": {"Th": "12 Si (4 at 3.08, 4 at 3.12 and 4 at 3.39 Å) and 5 Ru (1 at 3.36 and 4 at 3.39 Å)", "Ru": "5 Si (1 at 2.35 and 4 at 2.37 Å) and 5 Th (1 at 3.36 and 4 at 3.39 Å)", "Si1": "1 Ru at 2.35 Å, 4 Si at 2.62 Å and 4 Th at 3.08 Å", "Si2": "2 Ru at 2.37 Å (127° apart), 2 Si at 2.62 Å and 4 Th (2 at 3.12 and 2 at 3.39 Å) [4 more Si at 2.99 Å]"}, "lowest_mixture_of_other_formulas": [{"formula": "ThRuSi2", "space_group": "Cmcm", "share_of_atoms": 0.8, "formation_energy_eV_per_atom": -0.901, "structure_is_from": "our own calculations"}, {"formula": "Si", "share_of_atoms": 0.2}], "energy_above_that_mixture_meV_per_atom": -29}, "notes_on_the_results": {"notes": ["The relaxed crystal is itself among the listed phases, one from the Materials Project, and the Materials Project or the COD lists a sample in its space group.", "No lower state came from starting with parallel or opposed spins."]}, "run_times": {"relaxation_and_ground_state": ["Our DFT code, r²SCAN single point, 11 runs: from 5 s (5 atoms, 432 k-points, light settings) to 25 s (10 atoms, 216 k-points, spin-polarised, light settings) on 4 vCPUs (AMD EPYC), summing to 1.8 min.", "Our DFT code, r²SCAN single point (10 atoms, 256 k-points, spin-polarised, light settings): 17 s on 16 vCPUs (AMD EPYC).", "Our DFT code, r²SCAN relaxation, 2 runs (5 atoms): 11 s (512 k-points, 5 steps) and 16 s (972 k-points, 4 steps) on 4 vCPUs (AMD EPYC).", "Our DFT code, r²SCAN single point with band energies (5 atoms, 512 k-points, bands at 210 k-points): 12 s on 4 vCPUs (AMD EPYC).", "Our DFT code, r²SCAN single point with density of states (5 atoms, 243 k-points, 1,944-point k-mesh for the density of states): 10 s on 4 vCPUs (AMD EPYC).", "Our DFT code, r²SCAN+SOC single point with density of states (5 atoms, 243 k-points, 1,944-point k-mesh for the density of states): 12 s on 16 vCPUs (AMD EPYC).", "Together these used 18 vCPU-minutes."]}}